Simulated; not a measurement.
{"formula": "SrLaGaS4", "space_group": "P2_1/m", "property": "band gap under pressure", "method": {"name": "r²SCAN+rVV10, from cells of slightly less and more volume with the shape and atoms relaxed, at 0 K", "program": "dft", "known_error": "In our tests of r²SCAN on nine mostly stiff crystals without moments, the gap's dE/d ln V was on average 1.0 eV from the measured one and its dE/dP 7 meV per GPa, though a soft crystal's error per GPa can be many times that."}, "notes": ["The remaining notes are on the crystal's structure and ground state.", "The gap in r²SCAN+rVV10 is typically 20 to 30% too narrow, by our tests."], "caution": "Some of these results are doubtful; see the notes after them.", "structure": {"cell": {"a": 6.627, "b": 6.608, "c": 8.152, "beta": 107.62}, "sites": [["Sr", "2e", 0.241, 0.25, 0.4357], ["La", "2e", 0.273, 0.25, 0.9439], ["Ga", "2e", 0.7305, 0.25, 0.8065], ["S", "2e", 0.9218, 0.25, 0.0881], ["S", "2e", 0.9278, 0.25, 0.6268], ["S", "4f", 0.5031, 0.008, 0.2466]], "relaxed_in": "r²SCAN+rVV10", "starting_structure": "a calculated one from the Alexandria database"}, "values": {"gap_slope_with_pressure_meV_per_GPa": -83.7, "gap_slope_with_log_volume_eV": 3.88, "least_direct_gap_slope_with_log_volume_eV": 4.04, "hydrostatic_bulk_modulus_GPa": 46.4}, "ground_state": {"method": "r²SCAN+rVV10", "program": "dft", "energy_above_hull_meV_per_atom": 44, "band_gap_eV": 1.91, "magnetic_order": "none"}, "notes_on_the_results": {"notes": ["With 2% less and more volume (steps of 0.02 in ln V), and the shape and atoms relaxed, the pressure changes by +0.98 and −0.88 GPa, which is a bulk modulus of 46.4 GPa. Each 1% of volume changes a by 0.29%, b by 0.43% and c by 0.24%, and the angles too.", "The r²SCAN+rVV10 gap changes by −82 meV when squeezed and by +73 meV when stretched, so dE/d ln V is 3.88 eV and dE/dP is −83.7 meV per GPa.", "The least direct gap changes by −88 meV when squeezed and by +73 meV when stretched, so its dE/d ln V is 4.04 eV and its dE/dP is −87.1 meV per GPa.", "In this method a strain lowers the structure's energy, so it is mechanically unstable, and these results are for it with its symmetry kept."]}, "run_times": {"this_property": ["r²SCAN+rVV10 relaxation in a fixed cell, 9 runs (14 atoms, 120 k-points): from 15 s (3 steps) to 24 s (5 steps) on 16 vCPUs (AMD EPYC), summing to 2.8 min.", "r²SCAN+rVV10 single point with band energies, 3 runs (14 atoms, bands at 51 k-points): from 5 s (30 k-points) to 10 s (24 k-points) on 16 vCPUs (AMD EPYC), summing to 23 s.", "Together these used 51 vCPU-minutes."]}}